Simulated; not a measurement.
{"material": "amorphous Ge₉Sb₈Te₇₀.₅Se₁₂.₄", "family": "chalcogenide glasses", "design": {"Ge": 9, "As": 0, "Sb": 8, "Si": 0, "Ga": 0, "chalcogens": {"Te": 85, "Se": 15}}, "nominal_atomic_percent": {"Ge": 9, "Sb": 8, "Te": 70.55, "Se": 12.45}, "method": "A learned potential (a NEP fitted to r²SCAN-D3) cooled 16 melts of about 400 atoms from 1400 K at 0.5 K/ps in LAMMPS. The melts were cooled under 0.1 GPa, which was then released. The densities and neighbours are the potential's, at 300 K, over the 16 that stayed amorphous. The mean coordination counts an atom's neighbours, which lie within 1.18 times the sum of the covalent radii. The neighbours are counted in the same way. The rest are means over small cells, which the potential quenched faster. r²SCAN-D3 in the DFT code relaxed the atoms without spin, in a cell whose volume the potential had set, and HSE06 was run on the result. A gap lies between a cell's highest filled and lowest empty levels at Γ. The gap without tail states leaves about four orbitals per hundred atoms out of each band. The formation energy is from the elements' crystals, with no correction. The quench is many orders of magnitude faster than any real melt's, and the glass has no hydrogen or pores, so a deposited film may be denser or lighter. This composition may crystallise or unmix when it is really melted. In tests r²SCAN-D3 lowered the potential's resting cells by 20 to 75 meV/atom, so the potential's structures are approximate.", "check_against_measurements": {"summary": "This method's density was compared with 44 bulk chalcogenide glasses. It was 5% low on average and 12% low at worst, and a change between any two was off by 4.4% (root mean square). Between like glasses of one series it did no better than keeping the volume of an atom constant. The error follows the composition, for a reason that is unchecked. Ge–As–Se glasses with at most 25% Ge and at least 60% Se were 6 to 10% too light and GeS₂ 12%, while selenides with 33 to 40% Ge were within 2%, glasses with Ga within about 3%, and tellurides 0 to 5% too light. The number density is the same quantity over the known mean mass, so it has the same errors. No deposited film was compared, and nor was any gap, formation energy or coordination number.", "properties": {"density": {"bar": "met", "least_change_taken_as_resolved": "13%"}, "number density": {"bar": "met", "least_change_taken_as_resolved": "13%"}}}, "density_g_per_cm3": {"mean": 5.512, "standard_error": 0.006}, "atoms_per_nm3": {"mean": 28.582, "standard_error": 0.031}, "mean_coordination": {"mean": 2.573, "standard_error": 0.008}, "formation_energy_ev_per_atom": {"mean": 0.034, "standard_error": 0.004}, "r2scan_gap_ev": {"mean": 0.574, "standard_error": 0.086}, "r2scan_gap_without_tail_states_ev": {"mean": 1.017, "standard_error": 0.025}, "hse06_gap_ev": {"mean": 0.861, "standard_error": 0.119}, "hse06_gap_without_tail_states_ev": {"mean": 1.363, "standard_error": 0.028}, "each_glass_density_g_per_cm3": [5.498, 5.546, 5.545, 5.505, 5.548, 5.505, 5.512, 5.523, 5.5, 5.467, 5.485, 5.529, 5.48, 5.504, 5.516, 5.524], "neighbours": {"Ge": {"Ge": {"number": 0.028, "distance_angstrom": 2.524}, "Sb": {"number": 0.002, "distance_angstrom": 2.703}, "Se": {"number": 1.63, "distance_angstrom": 2.395}, "Te": {"number": 2.33, "distance_angstrom": 2.642}}, "Sb": {"Ge": {"number": 0.002, "distance_angstrom": 2.703}, "Se": {"number": 1.006, "distance_angstrom": 2.665}, "Te": {"number": 2.482, "distance_angstrom": 2.96}}, "Se": {"Ge": {"number": 1.178, "distance_angstrom": 2.395}, "Sb": {"number": 0.646, "distance_angstrom": 2.665}, "Te": {"number": 0.218, "distance_angstrom": 2.654}}, "Te": {"Ge": {"number": 0.297, "distance_angstrom": 2.642}, "Sb": {"number": 0.281, "distance_angstrom": 2.96}, "Se": {"number": 0.039, "distance_angstrom": 2.654}, "Te": {"number": 1.765, "distance_angstrom": 2.908}}}, "small_cells": {"asked": 6, "relaxed": 6, "with_hse06": 6, "whose_relaxation_ended_early": 0, "with_crystalline_order": 0}, "run_times": ["a learned potential's quench at 0.5 K/ps in LAMMPS, 4 melts to a run, 4 runs (400 to 401 atoms): 3,901 to 4,018 s each on 4 vCPUs (AMD EPYC).", "a learned potential's quench of 6 small cells in LAMMPS (79 atoms): 142 s on 4 vCPUs (AMD EPYC).", "r²SCAN-D3 relaxation, 6 runs (78 to 80 atoms): 228 to 832 s each on 16 vCPUs (AMD EPYC, Intel Xeon).", "r²SCAN-D3 single point, 6 runs (78 to 80 atoms): 8 to 12 s each on 16 vCPUs (AMD EPYC).", "HSE06 single point, 6 runs (78 to 80 atoms): 27 to 66 s each on 16 vCPUs (AMD EPYC, Intel Xeon)."]}